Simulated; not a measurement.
{"material": "amorphous Hf₀.₈La₀.₂O₁.₉ on Si", "family": "amorphous insulators on silicon, germanium and other cubic channels", "design": {"channel": "Si", "host": "Hf", "guest": "La", "share": 0.2, "nitrogen": 0}, "what": "one periodic stack of amorphous Hf₀.₈La₀.₂O₁.₉ and Si(001), with two interfaces", "formula": "Hf32La8O92Si88", "method": "A stack is periodic, with two abrupt interfaces on Si(001), and has no native oxide, interlayer, hydrogen or fixed charge. The insulator has just enough extra anions to take the electrons of the faces' cut bonds. The insulator was melted and quenched between the faces by the learned potential PET-MAD, with every mass set to 25 u, under restraints that keep the channel whole, its back bonds free of anions, the anions apart and the film unpolarised. Then r²SCAN relaxed it for up to about eight steps at one k-point, with the channel's inner planes held, and lined up the two sides by the potentials at their atoms. The insulator's edges are medians over 6 cells of the glass alone, which PET-MAD quenched and r²SCAN relaxed. They are from PBE0 with 1/ε∞ of exact exchange, in one snapshot of PET-MAD's zero-point and 300 K vibrations. The channel's edges are HSE06's at r²SCAN's lattice, with the valence edge raised as spin–orbit coupling raises r²SCAN's. The code is our DFT code, but for the channel's lattice and spin–orbit shift and the glass's ε∞, which are VASP's.", "check_against_measurements": {"summary": "This method failed its check, against internal photoemission from one group on 12 channels and photoemission from seven groups on silicon. Between channels, a change in the insulator's conduction edge over the channel's valence edge was 0.68 eV off (root mean square), where 0.5 was allowed and predicting no change gives 0.70. A change of insulator was 0.69 eV off for electrons, against 0.64, and 0.87 for holes, against 0.92. Without silica, both were about twice as far off as predicting no change. Against internal photoemission, the conduction edges of insulators other than silica lay 0.5 eV too low on silicon, on average, and 0.5 eV too high on germanium. Barriers for holes were 0.7 eV too high on average, and Al₂O₃'s and HfO₂'s on silicon 0.9 to 2.3 eV too high. Nine of the alloy channels weren't compared, SiGe among them. The channel's gap, which the barrier for electrons subtracts, is unchecked, as are the density, the permittivity and the bonds.", "properties": {}}, "caveats": ["The potential feels no long-range field, and it sets where the ions near the interface end up, and so the interface's dipole. Melting eight pairs again in r²SCAN moved their mean barriers by up to 0.7 eV, and the standard errors leave that out.", "A stack has a gap if r²SCAN gives it over 0.3 eV at its one k-point. The others are averaged in, and the mean is unsound if they are the majority.", "By our own rule, a cell is partly crystallised if its cations' strongest Bragg peak is over half a perfect crystal's. Glassy ones have 0.15 to 0.4 of it, and some lie between.", "The hybrid's gaps of these glasses can miss those of real films by about 2 eV either way. Silica's is 9.9 eV against a measured 8.9 (Afanas'ev and Stesmans, 2000)."], "against_photoemission": "This very pair wasn't compared. In the check's HfO₂ on Si, the insulator's conduction edge over the channel's valence edge is 0.65 eV below the median of 3 series of measurements (whose values span 0.1 eV), and the barrier for holes is 1.12 eV above the median of 6 series of measurements (whose values span 0.6 eV). In the check's Hf₀.₉Si₀.₁O₂ on Si, the insulator's conduction edge over the channel's valence edge is 0.25 eV below one group's measured value, and the barrier for holes is 0.63 eV above one group's measured value. This design may miss by another amount.", "this_stack": {"electron_barrier_ev": 1.796, "hole_barrier_ev": 3.314, "r2scan_gap_at_one_k_point_ev": 1.134}, "mean_of_all_stacks": {"electron_barrier_ev": 1.648, "hole_barrier_ev": 3.462, "percent_with_a_gap": 100.0}, "partly_crystallised": false, "strongest_bragg_peak_of_the_cations": 0.246, "mean_atom_of_the_channel_faces": {"bonds_to_insulator_anions": 2.0, "bonds_to_insulator_cations": 0.0, "bonds_along_the_face": 0.0, "share_with_under_four_bonds": 0.0}, "largest_force_left_ev_angstrom": 0.031, "quench_ps": 13.8, "structure_from_learned_potential": {"lattice_angstrom": [[10.88, 0.0, 0.0], [0.0, 10.88, 0.0], [0.0, 0.0, 31.409]], "sites_fractional": [["Si", 0.9895, 0.9716, 0.4379], ["Si", 0.254, 0.274, 0.4383], ["Si", 0.9967, 0.5316, 0.4341], ["Si", 0.2204, 0.7258, 0.4358], ["Si", 0.5092, 0.0359, 0.4306], ["Si", 0.7146, 0.2381, 0.4371], ["Si", 0.471, 0.4684, 0.4343], ["Si", 0.7747, 0.7775, 0.4319], ["Si", 0.1137, 0.3819, 0.3941], ["Si", 0.3651, 0.1392, 0.3895], ["Si", 0.123, 0.8716, 0.3903], ["Si", 0.3706, 0.6224, 0.3937], ["Si", 0.6161, 0.3722, 0.3888], ["Si", 0.8753, 0.1274, 0.398], ["Si", 0.6221, 0.8832, 0.3924], ["Si", 0.8736, 0.6374, 0.3859], ["Si", 0.9963, 0.2497, 0.3499], ["Si", 0.2497, 0.0003, 0.3478], ["Si", 0.0035, 0.753, 0.344], ["Si", 0.246, 0.4991, 0.3484], ["Si", 0.4964, 0.2497, 0.3446], ["Si", 0.7528, 0.0045, 0.3489], ["Si", 0.4987, 0.7504, 0.3495], ["Si", 0.7479, 0.4999, 0.3471], ["Si", 0.125, 0.125, 0.3031], ["Si", 0.375, 0.375, 0.3031], ["Si", 0.125, 0.625, 0.3031], ["Si", 0.375, 0.875, 0.3031], ["Si", 0.625, 0.125, 0.3031], ["Si", 0.875, 0.375, 0.3031], ["Si", 0.625, 0.625, 0.3031], ["Si", 0.875, 0.875, 0.3031], ["Si", 0.0, 0.0, 0.2598], ["Si", 0.25, 0.25, 0.2598], ["Si", 0.0, 0.5, 0.2598], ["Si", 0.25, 0.75, 0.2598], ["Si", 0.5, 0.0, 0.2598], ["Si", 0.75, 0.25, 0.2598], ["Si", 0.5, 0.5, 0.2598], ["Si", 0.75, 0.75, 0.2598], ["Si", 0.125, 0.375, 0.2165], ["Si", 0.375, 0.125, 0.2165], ["Si", 0.125, 0.875, 0.2165], ["Si", 0.375, 0.625, 0.2165], ["Si", 0.625, 0.375, 0.2165], ["Si", 0.875, 0.125, 0.2165], ["Si", 0.625, 0.875, 0.2165], ["Si", 0.875, 0.625, 0.2165], ["Si", 0.0, 0.25, 0.1732], ["Si", 0.25, 0.0, 0.1732], ["Si", 0.0, 0.75, 0.1732], ["Si", 0.25, 0.5, 0.1732], ["Si", 0.5, 0.25, 0.1732], ["Si", 0.75, 0.0, 0.1732], ["Si", 0.5, 0.75, 0.1732], ["Si", 0.75, 0.5, 0.1732], ["Si", 0.125, 0.125, 0.1299], ["Si", 0.375, 0.375, 0.1299], ["Si", 0.125, 0.625, 0.1299], ["Si", 0.375, 0.875, 0.1299], ["Si", 0.625, 0.125, 0.1299], ["Si", 0.875, 0.375, 0.1299], ["Si", 0.625, 0.625, 0.1299], ["Si", 0.875, 0.875, 0.1299], ["Si", 0.0037, 0.9993, 0.0858], ["Si", 0.2528, 0.2464, 0.0859], ["Si", 0.0042, 0.4989, 0.0865], ["Si", 0.2454, 0.751, 0.0864], ["Si", 0.5019, 0.0022, 0.0874], ["Si", 0.7523, 0.2472, 0.085], ["Si", 0.5047, 0.4987, 0.086], ["Si", 0.7514, 0.7461, 0.0867], ["Si", 0.1297, 0.3733, 0.0432], ["Si", 0.3842, 0.1261, 0.0419], ["Si", 0.1248, 0.8749, 0.0403], ["Si", 0.3727, 0.6245, 0.0456], ["Si", 0.6327, 0.3759, 0.0406], ["Si", 0.8808, 0.1217, 0.0415], ["Si", 0.6282, 0.878, 0.0458], ["Si", 0.8823, 0.6254, 0.0431], ["Si", 0.9955, 0.2613, 0.9989], ["Si", 0.2797, 0.9787, 0.0011], ["Si", 0.974, 0.7723, 0.9971], ["Si", 0.2696, 0.4847, 0.0007], ["Si", 0.4858, 0.2744, 0.9977], ["Si", 0.7652, 0.982, 0.0004], ["Si", 0.4831, 0.7687, 0.0065], ["Si", 0.7883, 0.4766, 0.9999], ["O", 0.1545, 0.9325, 0.7673], ["Hf", 0.8726, 0.5057, 0.7855], ["O", 0.5062, 0.9022, 0.5439], ["O", 0.269, 0.6392, 0.6795], ["O", 0.2724, 0.387, 0.7023], ["O", 0.8378, 0.1662, 0.7365], ["O", 0.7627, 0.362, 0.6702], ["La", 0.3572, 0.8445, 0.9026], ["O", 0.1656, 0.8799, 0.6277], ["O", 0.9883, 0.45, 0.7368], ["O", 0.0277, 0.0814, 0.5859], ["O", 0.2475, 0.9947, 0.8679], ["O", 0.9778, 0.6295, 0.8116], ["O", 0.3703, 0.7104, 0.7989], ["O", 0.9175, 0.873, 0.8362], ["O", 0.2421, 0.0269, 0.5509], ["La", 0.9276, 0.3687, 0.9028], ["Hf", 0.0845, 0.1235, 0.5219], ["O", 0.7161, 0.3526, 0.7645], ["Hf", 0.5014, 0.0169, 0.6751], ["O", 0.1933, 0.221, 0.4815], ["Hf", 0.6435, 0.7436, 0.6746], ["Hf", 0.3487, 0.9128, 0.5174], ["O", 0.563, 0.7722, 0.8786], ["O", 0.7298, 0.6977, 0.4722], ["O", 0.0164, 0.7185, 0.9514], ["O", 0.2144, 0.2524, 0.6188], ["Hf", 0.3939, 0.1087, 0.846], ["O", 0.0196, 0.9604, 0.9134], ["Hf", 0.0788, 0.375, 0.6059], ["O", 0.5963, 0.788, 0.8011], ["O", 0.4068, 0.1812, 0.7192], ["O", 0.5268, 0.3875, 0.7169], ["O", 0.9737, 0.7035, 0.5562], ["Hf", 0.3754, 0.3543, 0.7556], ["Hf", 0.7945, 0.9695, 0.724], ["O", 0.769, 0.2553, 0.8934], ["O", 0.113, 0.6229, 0.4535], ["Hf", 0.8432, 0.2786, 0.5348], ["O", 0.744, 0.8076, 0.5889], ["O", 0.5496, 0.2367, 0.6526], ["O", 0.5369, 0.6702, 0.7236], ["Hf", 0.5187, 0.6328, 0.8339], ["O", 0.4737, 0.0197, 0.8967], ["O", 0.5535, 0.8793, 0.6371], ["O", 0.0474, 0.2259, 0.9514], ["Hf", 0.4608, 0.8334, 0.7604], ["O", 0.2337, 0.5247, 0.9533], ["O", 0.3513, 0.6111, 0.8689], ["Hf", 0.1347, 0.2972, 0.8222], ["O", 0.7935, 0.8493, 0.6726], ["O", 0.221, 0.4517, 0.7795], ["O", 0.355, 0.7115, 0.5723], ["O", 0.7548, 0.214, 0.5834], ["Hf", 0.659, 0.654, 0.9194], ["O", 0.0123, 0.3328, 0.666], ["Hf", 0.1571, 0.5382, 0.7205], ["O", 0.4177, 0.9908, 0.4683], ["O", 0.1552, 0.6811, 0.7617], ["Hf", 0.1925, 0.0512, 0.6159], ["O", 0.3096, 0.2203, 0.7957], ["La", 0.3609, 0.4214, 0.9053], ["La", 0.1485, 0.6409, 0.5353], ["Hf", 0.894, 0.5043, 0.6782], ["O", 0.3792, 0.8666, 0.9858], ["O", 0.4176, 0.4236, 0.6239], ["O", 0.7618, 0.5309, 0.9526], ["Hf", 0.0098, 0.1896, 0.7074], ["O", 0.8606, 0.8701, 0.9869], ["O", 0.0255, 0.3107, 0.5496], ["Hf", 0.2634, 0.0704, 0.7491], ["O", 0.569, 0.5285, 0.8878], ["O", 0.8783, 0.8745, 0.4495], ["O", 0.7921, 0.4599, 0.5507], ["O", 0.4699, 0.4786, 0.793], ["Hf", 0.2136, 0.6066, 0.824], ["O", 0.1355, 0.753, 0.8565], ["Hf", 0.6741, 0.2564, 0.7074], ["O", 0.3718, 0.0845, 0.6359], ["La", 0.826, 0.0036, 0.615], ["O", 0.735, 0.3213, 0.4814], ["O", 0.3614, 0.3756, 0.451], ["O", 0.6967, 0.5672, 0.8088], ["O", 0.1012, 0.1961, 0.764], ["O", 0.0803, 0.9856, 0.4791], ["O", 0.9076, 0.5013, 0.4742], ["Hf", 0.6162, 0.5193, 0.7511], ["O", 0.9265, 0.8459, 0.7446], ["Hf", 0.6265, 0.1343, 0.9091], ["O", 0.7558, 0.6058, 0.6444], ["O", 0.2696, 0.2336, 0.8759], ["Hf", 0.0338, 0.8095, 0.7921], ["O", 0.9345, 0.3675, 0.8223], ["O", 0.8015, 0.7456, 0.8912], ["O", 0.6139, 0.1306, 0.45], ["Hf", 0.3448, 0.5957, 0.6247], ["O", 0.2401, 0.0324, 0.9555], ["O", 0.6036, 0.895, 0.7204], ["La", 0.6337, 0.3975, 0.6112], ["O", 0.6968, 0.0478, 0.9615], ["O", 0.1693, 0.0929, 0.6902], ["O", 0.0297, 0.6285, 0.6846], ["Hf", 0.5593, 0.7655, 0.5793], ["Hf", 0.719, 0.5296, 0.4948], ["O", 0.8904, 0.3685, 0.9862], ["O", 0.1602, 0.4521, 0.8587], ["Hf", 0.3653, 0.2723, 0.6575], ["Hf", 0.8271, 0.6352, 0.5831], ["O", 0.2658, 0.7721, 0.484], ["O", 0.6828, 0.08, 0.6829], ["O", 0.3643, 0.9324, 0.7127], ["O", 0.0332, 0.1976, 0.8634], ["O", 0.3783, 0.3802, 0.9896], ["La", 0.775, 0.1888, 0.8168], ["O", 0.5221, 0.2473, 0.9486], ["O", 0.5251, 0.6483, 0.6313], ["O", 0.1934, 0.5143, 0.594], ["O", 0.9407, 0.5016, 0.6136], ["O", 0.7824, 0.5753, 0.7277], ["Hf", 0.7275, 0.8687, 0.839], ["Hf", 0.9851, 0.7984, 0.8936], ["O", 0.7204, 0.0189, 0.8703], ["O", 0.5514, 0.2041, 0.8502], ["O", 0.7453, 0.9887, 0.7874], ["O", 0.5468, 0.5059, 0.4767], ["O", 0.649, 0.622, 0.5507], ["O", 0.909, 0.1344, 0.5061], ["La", 0.1089, 0.8345, 0.6919], ["Hf", 0.1361, 0.0972, 0.9059], ["O", 0.5441, 0.7065, 0.9647], ["O", 0.4045, 0.9938, 0.7931], ["O", 0.9392, 0.036, 0.6791]]}, "structure_after_r2scan": {"lattice_angstrom": [[10.88, 0.0, 0.0], [0.0, 10.88, 0.0], [0.0, 0.0, 31.409]], "sites_fractional": [["Si", 0.9859, 0.9699, 0.4362], ["Si", 0.252, 0.2721, 0.4358], ["Si", 0.9944, 0.5335, 0.4344], ["Si", 0.2171, 0.7239, 0.4356], ["Si", 0.5098, 0.0394, 0.4268], ["Si", 0.7143, 0.2388, 0.4339], ["Si", 0.4687, 0.4654, 0.4319], ["Si", 0.7719, 0.7777, 0.4296], ["Si", 0.1107, 0.383, 0.3942], ["Si", 0.3623, 0.1396, 0.3872], ["Si", 0.1225, 0.8708, 0.39], ["Si", 0.3683, 0.6225, 0.3937], ["Si", 0.6158, 0.3735, 0.3869], ["Si", 0.8757, 0.1278, 0.3972], ["Si", 0.6202, 0.8832, 0.3911], ["Si", 0.8734, 0.6379, 0.3853], ["Si", 0.9966, 0.2496, 0.3493], ["Si", 0.2487, 0.9985, 0.3468], ["Si", 0.0036, 0.7524, 0.3435], ["Si", 0.2446, 0.4987, 0.3482], ["Si", 0.4961, 0.2495, 0.3434], ["Si", 0.7529, 0.0044, 0.3483], ["Si", 0.4974, 0.7494, 0.3488], ["Si", 0.7487, 0.5006, 0.3463], ["Si", 0.125, 0.125, 0.3031], ["Si", 0.375, 0.375, 0.3031], ["Si", 0.125, 0.625, 0.3031], ["Si", 0.375, 0.875, 0.3031], ["Si", 0.625, 0.125, 0.3031], ["Si", 0.875, 0.375, 0.3031], ["Si", 0.625, 0.625, 0.3031], ["Si", 0.875, 0.875, 0.3031], ["Si", 0.0, 0.0, 0.2598], ["Si", 0.25, 0.25, 0.2598], ["Si", 0.0, 0.5, 0.2598], ["Si", 0.25, 0.75, 0.2598], ["Si", 0.5, 0.0, 0.2598], ["Si", 0.75, 0.25, 0.2598], ["Si", 0.5, 0.5, 0.2598], ["Si", 0.75, 0.75, 0.2598], ["Si", 0.125, 0.375, 0.2165], ["Si", 0.375, 0.125, 0.2165], ["Si", 0.125, 0.875, 0.2165], ["Si", 0.375, 0.625, 0.2165], ["Si", 0.625, 0.375, 0.2165], ["Si", 0.875, 0.125, 0.2165], ["Si", 0.625, 0.875, 0.2165], ["Si", 0.875, 0.625, 0.2165], ["Si", 0.0, 0.25, 0.1732], ["Si", 0.25, 0.0, 0.1732], ["Si", 0.0, 0.75, 0.1732], ["Si", 0.25, 0.5, 0.1732], ["Si", 0.5, 0.25, 0.1732], ["Si", 0.75, 0.0, 0.1732], ["Si", 0.5, 0.75, 0.1732], ["Si", 0.75, 0.5, 0.1732], ["Si", 0.125, 0.125, 0.1299], ["Si", 0.375, 0.375, 0.1299], ["Si", 0.125, 0.625, 0.1299], ["Si", 0.375, 0.875, 0.1299], ["Si", 0.625, 0.125, 0.1299], ["Si", 0.875, 0.375, 0.1299], ["Si", 0.625, 0.625, 0.1299], ["Si", 0.875, 0.875, 0.1299], ["Si", 0.0042, 0.9977, 0.0859], ["Si", 0.2537, 0.2459, 0.0859], ["Si", 0.0051, 0.4975, 0.0863], ["Si", 0.2473, 0.7486, 0.0863], ["Si", 0.5032, 0.0001, 0.0873], ["Si", 0.7536, 0.2456, 0.0851], ["Si", 0.5062, 0.4963, 0.0859], ["Si", 0.7526, 0.7444, 0.0866], ["Si", 0.1307, 0.3721, 0.0425], ["Si", 0.3839, 0.1238, 0.042], ["Si", 0.124, 0.8713, 0.0404], ["Si", 0.3744, 0.6208, 0.0452], ["Si", 0.633, 0.372, 0.0401], ["Si", 0.881, 0.1194, 0.0413], ["Si", 0.6292, 0.8748, 0.0453], ["Si", 0.8822, 0.6224, 0.0426], ["Si", 0.9964, 0.2585, 0.9989], ["Si", 0.2786, 0.9757, 0.0021], ["Si", 0.9744, 0.7685, 0.9967], ["Si", 0.272, 0.4815, 0.9999], ["Si", 0.486, 0.2695, 0.9975], ["Si", 0.7671, 0.9779, 0.0003], ["Si", 0.4839, 0.7653, 0.0063], ["Si", 0.7892, 0.472, 0.9998], ["O", 0.1537, 0.9152, 0.7654], ["Hf", 0.8639, 0.4876, 0.7836], ["O", 0.4901, 0.8917, 0.5411], ["O", 0.2607, 0.6216, 0.6787], ["O", 0.265, 0.3688, 0.7019], ["O", 0.8331, 0.1534, 0.7349], ["O", 0.7553, 0.344, 0.6687], ["La", 0.3646, 0.8342, 0.9051], ["O", 0.15, 0.8696, 0.6245], ["O", 0.9848, 0.4259, 0.7352], ["O", 0.0179, 0.0759, 0.5837], ["O", 0.2488, 0.9809, 0.8686], ["O", 0.957, 0.621, 0.8063], ["O", 0.3724, 0.6954, 0.7961], ["O", 0.916, 0.8638, 0.8348], ["O", 0.234, 0.027, 0.5495], ["La", 0.9272, 0.3548, 0.9015], ["Hf", 0.0785, 0.1235, 0.5196], ["O", 0.7012, 0.3321, 0.7632], ["Hf", 0.4931, 0.0064, 0.6739], ["O", 0.1912, 0.2169, 0.479], ["Hf", 0.638, 0.7372, 0.6696], ["Hf", 0.3408, 0.9229, 0.5121], ["O", 0.5644, 0.7626, 0.8757], ["O", 0.7226, 0.6949, 0.4684], ["O", 0.0178, 0.7148, 0.9508], ["O", 0.2059, 0.2425, 0.6165], ["Hf", 0.3915, 0.0955, 0.8454], ["O", 0.0189, 0.9521, 0.9111], ["Hf", 0.0719, 0.3669, 0.6034], ["O", 0.5986, 0.7735, 0.7984], ["O", 0.4051, 0.1643, 0.7183], ["O", 0.5185, 0.3754, 0.713], ["O", 0.9552, 0.7062, 0.5593], ["Hf", 0.3721, 0.3384, 0.7546], ["Hf", 0.7915, 0.9574, 0.7228], ["O", 0.7654, 0.2441, 0.8917], ["O", 0.1098, 0.6242, 0.4544], ["Hf", 0.8354, 0.2739, 0.5323], ["O", 0.7211, 0.7914, 0.5949], ["O", 0.5398, 0.216, 0.6513], ["O", 0.5378, 0.6589, 0.7198], ["Hf", 0.5212, 0.6192, 0.8319], ["O", 0.4748, 0.0084, 0.8965], ["O", 0.532, 0.8663, 0.6356], ["O", 0.0482, 0.2192, 0.9514], ["Hf", 0.4606, 0.8224, 0.7592], ["O", 0.2388, 0.5213, 0.9519], ["O", 0.3527, 0.5985, 0.8672], ["Hf", 0.1319, 0.2847, 0.8217], ["O", 0.7913, 0.8375, 0.6718], ["O", 0.2192, 0.4361, 0.7789], ["O", 0.3457, 0.6955, 0.5739], ["O", 0.7463, 0.2046, 0.5802], ["Hf", 0.6573, 0.6477, 0.9189], ["O", 0.0058, 0.3201, 0.6631], ["Hf", 0.1499, 0.5199, 0.7208], ["O", 0.4175, 0.9989, 0.4651], ["O", 0.1509, 0.6634, 0.7616], ["Hf", 0.1816, 0.0422, 0.6139], ["O", 0.3055, 0.2046, 0.7948], ["La", 0.362, 0.4095, 0.9054], ["La", 0.1388, 0.6576, 0.5402], ["Hf", 0.8888, 0.4869, 0.6764], ["O", 0.378, 0.8636, 0.9871], ["O", 0.4082, 0.4041, 0.6218], ["O", 0.7579, 0.5266, 0.9527], ["Hf", 0.0054, 0.1816, 0.707], ["O", 0.8621, 0.8667, 0.9856], ["O", 0.0176, 0.3052, 0.5472], ["Hf", 0.2577, 0.0557, 0.7484], ["O", 0.5702, 0.5206, 0.8871], ["O", 0.8747, 0.874, 0.4485], ["O", 0.7763, 0.4515, 0.5502], ["O", 0.4649, 0.4655, 0.7902], ["Hf", 0.2171, 0.5935, 0.8231], ["O", 0.1266, 0.7341, 0.8536], ["Hf", 0.6662, 0.2395, 0.7061], ["O", 0.3606, 0.0705, 0.6345], ["La", 0.8231, 0.9942, 0.6145], ["O", 0.7341, 0.3209, 0.4782], ["O", 0.3621, 0.3698, 0.4486], ["O", 0.6892, 0.549, 0.8059], ["O", 0.0964, 0.1807, 0.7637], ["O", 0.0772, 0.9829, 0.4776], ["O", 0.9042, 0.5025, 0.4742], ["Hf", 0.6083, 0.506, 0.7473], ["O", 0.9279, 0.8387, 0.742], ["Hf", 0.6254, 0.1246, 0.909], ["O", 0.7484, 0.5891, 0.6446], ["O", 0.2699, 0.2223, 0.8751], ["Hf", 0.0284, 0.7946, 0.7908], ["O", 0.9306, 0.3518, 0.8209], ["O", 0.8012, 0.7338, 0.8899], ["O", 0.614, 0.1319, 0.4471], ["Hf", 0.34, 0.5768, 0.6246], ["O", 0.2402, 0.0255, 0.9557], ["O", 0.5986, 0.8854, 0.718], ["La", 0.6247, 0.3778, 0.6103], ["O", 0.6995, 0.0405, 0.9603], ["O", 0.1659, 0.0866, 0.6891], ["O", 0.023, 0.6115, 0.6846], ["Hf", 0.5393, 0.7536, 0.5771], ["Hf", 0.7133, 0.529, 0.4929], ["O", 0.8917, 0.3651, 0.9846], ["O", 0.1553, 0.4411, 0.8574], ["Hf", 0.3548, 0.2557, 0.6565], ["Hf", 0.8117, 0.6254, 0.5835], ["O", 0.2642, 0.774, 0.4834], ["O", 0.6796, 0.0653, 0.6802], ["O", 0.3575, 0.9178, 0.7115], ["O", 0.0336, 0.1865, 0.8635], ["O", 0.3795, 0.3757, 0.9882], ["La", 0.7675, 0.1764, 0.816], ["O", 0.5207, 0.2396, 0.9481], ["O", 0.5197, 0.6294, 0.6283], ["O", 0.1854, 0.5073, 0.5922], ["O", 0.9329, 0.491, 0.6115], ["O", 0.7794, 0.5495, 0.7266], ["Hf", 0.7258, 0.8571, 0.838], ["Hf", 0.9836, 0.7891, 0.8925], ["O", 0.7154, 0.0076, 0.8689], ["O", 0.5466, 0.1934, 0.8496], ["O", 0.7415, 0.9752, 0.7859], ["O", 0.5429, 0.5037, 0.4744], ["O", 0.6431, 0.6248, 0.5463], ["O", 0.9045, 0.1337, 0.5019], ["La", 0.1105, 0.8158, 0.6906], ["Hf", 0.1368, 0.0869, 0.9062], ["O", 0.537, 0.7096, 0.9615], ["O", 0.4043, 0.981, 0.792], ["O", 0.9362, 0.0289, 0.6769]]}, "definitions": "The barrier for holes is the channel's valence edge less the insulator's, and that for electrons is the insulator's conduction edge less the channel's. By our own rule, the glass's valence edge passes over one filled level for every 20 anions, which in oxides usually puts it 0.2 to 0.7 eV under the highest, and with nitrogen can put it further. Its conduction edge passes over up to as many empty levels that are spread over fewer than ten atoms.", "run_times": ["r²SCAN and HSE06 on the channel's crystal in our DFT code (8 atoms): 26 s on 16 vCPUs (Intel Xeon).", "melt, quench and vibrations of the glass with PET-MAD, 6 runs (87 atoms): 775 to 842 s each on 4 vCPUs (Intel Xeon).", "r²SCAN relaxation of the glass in our DFT code, 6 runs (87 atoms): 113 to 552 s each on 16 vCPUs (AMD EPYC, Intel Xeon).", "levels of the glass in our DFT code, once with HSE06 and twice with dielectric-dependent PBE0, 6 runs (87 atoms): 281 to 565 s each on 16 vCPUs (AMD EPYC).", "melt and quench of the insulator on the channel with PET-MAD, 10 runs (220 atoms): 549 to 1,159 s each on 16 vCPUs (AMD EPYC).", "r²SCAN relaxation of the stack in our DFT code, 10 runs (220 atoms): 213 to 543 s each on 16 vCPUs (AMD EPYC, Intel Xeon)."]}